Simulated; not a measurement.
{"formula": "LiGa", "space_group": "Fd-3m", "property": "barrier to an atom's migration", "of": {"atom": "Ga", "mechanism": "vacancy", "path": "the easiest"}, "method": {"name": "r²SCAN in a supercell, on paths from nudged elastic bands in the learned potential PET-MAD", "program": "The DFT code, with UPET 0.3.1 and ASE 3.30 for the paths", "known_error": "For vacancies in eight pure metals in our tests, plain r²SCAN missed measured barriers by 0.12 eV on average."}, "notes": ["The barrier is the least energy, above the lowest form of one isolated vacancy, at which the hops that were found join into an endless path. The energy to make the vacancy, its binding to other defects, and zero-point motion are left out.", "The supercell has 64 atoms and repeats every 10.7 Å, with the crystal's lattice held. The vacancy is neutral, since the crystal is a metal.", "The potential's own figures, the neighbours at the saddle and the size corrections come from structures that the learned potential PET-MAD relaxed and DFT didn't. The potential was trained on r²SCAN.", "For the vacancy and the saddle, DFT's energy is that of a structure which the potential relaxed and DFT didn't, since DFT's forces on it were already small. Only hops between Ga's own sites were tried, though in an alloy a path through another element's may be lower.", "Each energy has its own size correction, for the strain between the defect and its periodic copies, which the potential finds in a cell of 256 atoms.", "The search follows a limited number of forms and hops, and can miss a lower path.", "Fixed settings of the search for hops, unless a run says otherwise: BFGS relaxes the defect's forms to 0.015 eV/Å or for 150 steps, whichever comes first. Each hop is first relaxed halfway along, in up to 5 of the roomiest ways past the atoms in between. Only hops that may bear on a barrier, and a few more, get a band, by one of those ways. Another way gets one only if its middle lies below that band's top, so a lower way can be missed. A band starts with 5 to 9 images between its ends, and has springs of 1 eV/Å² and the improved tangent. FIRE moves it to 0.3 eV/Å or for 25 steps, and then, with its top image climbing and looser limits for the others, to 0.04 eV/Å or for 80 steps. A band that passes a resting place is split there. A top image that hasn't settled is then moved on its own, by BFGS. A hop is given up if its ends relax to other places, if over 0.12 eV/Å is left on its top image, or if an atom jumps over 2.2 Å between images. In a larger cell BFGS relaxes each form and saddle to 0.01 eV/Å or for 110 steps, with a saddle kept from moving along its unstable mode, or along its band if none is found. It counts as lost there if its fastest atom's distance to one of its 4 nearest neighbours changes by over 0.3 Å. Any band still running 120 minutes into the search is stopped, and so is any relaxation at 180 minutes.", "Fixed settings of the denser bands in PET-MAD: up to 12 hops that still have no saddle, and may decide the easiest path or the barrier that was asked for, get such bands from two starts, and keep the lower. Those have 7 to 35 images between their ends, whatever number the run has set, and springs of 5 eV/Å². FIRE moves them whole for up to 250 steps, and only then do their top images climb, by BFGS. They are given up 220 minutes into the search, and in this potential the search's other two limits on time are 180 minutes longer than usual.", "Fixed settings of DFT's correction of a hop: it takes up to 10 quasi-Newton steps, which start from the potential's force constants and move no atom over 0.2 Å. They end once the next is predicted to change the energy by under 0.02 eV, or 0.06 after the last that is allowed, and that change is added. A saddle whose first forces reach 0.15 eV/Å (rms) is also tested by a step off it, if any step is left."], "structure": {"origin_choice": 2, "cell": {"a": 6.171}, "sites": [["Li", "8a", 0.125, 0.125, 0.125], ["Ga", "8b", 0.375, 0.375, 0.375]], "relaxed_in": "r²SCAN", "starting_structure": "a measured one from the Crystallography Open Database"}, "values": {"barrier_eV": 1.06, "path_crosses_the_crystal": "in all three directions", "hops_calculated_in_DFT": [{"between": "two Ga sites", "length_Å": 2.67, "direction": "along ⟨111⟩", "saddle_above_the_lowest_form_eV": 1.06}], "neighbours_of_the_moving_atom": {"at_the_limiting_saddle": "6 Li at 2.57 Å and 6 Ga at 3.27 Å", "nearest_other_atom_there": "Li at 3.72 Å", "nearest_Li_there_had_they_not_moved": "2.56 Å", "nearest_Li_when_it_is_on_its_lattice_site": "10 at 2.67 to 3.09 Å"}, "size_correction_in_the_barrier_eV": -0.19, "by_the_learned_potential_alone": {"barrier_eV": 1.24, "energies_along_the_limiting_hop_without_size_correction_eV": [0.0, 0.25, 0.88, 1.42, 0.88, 0.26, 0.0], "limiting_hop_bows_by_Å": 0.0}}, "measured": ["The measured activation energy for migration of its Li atoms is 0.11 eV, around 175 K, from ⁷Li NMR spin–lattice relaxation (Nakamura et al., Faraday Discussions, 2007).", "An activation energy can include the energy of making or freeing the defect that moves, and is a mean over the paths that are taken."], "ground_state": {"method": "r²SCAN", "program": "dft", "energy_above_hull_meV_per_atom": 11, "magnetic_order": "none"}, "notes_on_the_results": {"notes": ["On the potential's vacancy and saddle, r²SCAN found forces of 0.02 eV/Å (rms), for which the change from relaxing, under 0.02 eV, was only estimated.", "In the supercell the potential has 1.42 eV for the saddle that limits its own easiest path, and on the same structures, with no atom moved, a second potential, PET-OMat, has 0.95 eV."]}, "run_times": {"this_property": ["The learned potential PET-MAD, relaxations and nudged elastic bands for a vacancy's hops, then single points of the smaller cell in PET-OMat (63 atoms, at least 1 path, minima and saddles relaxed again with 255 atoms): 1.7 min on 16 vCPUs (AMD EPYC).", "The learned potential PET-MAD, finite-difference Hessian to precondition DFT's steps, 2 runs (63 atoms): 59 to 60 s each on 4 vCPUs (AMD EPYC).", "r²SCAN single point, 2 runs (63 atoms, 4×4×4 k-mesh): 15 to 20 s each on 16 vCPUs.", "Together these used 45 vCPU-minutes."]}}